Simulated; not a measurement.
{"formula": "V2Ni9Ga", "space_group": "P4/mmm", "property": "plasma frequency and Fermi velocity", "method": {"name": "r²SCAN", "program": "The DFT code and BoltzTraP2 26.3.1", "known_error": "In our tests on 28 metals, its plasma frequencies missed the measured ones by 13% in the median and were mostly too high, most of all in the magnets Fe and FeSn, at 1.7 and 2.6 times the measured."}, "notes": ["BoltzTraP2 interpolated the bands from 980 irreducible k-points. The sums over the Fermi surface are at 300 K, without spin–orbit coupling. The plasma frequency is Drude's, unscreened. All electrons are taken to have one mean free path λ, which isn't calculated. Correlations that make electrons heavier are left out.", "These are the figures of the magnetic order that is given, and can change much with that order."], "caution": "The crystal's structure or ground state is in some doubt; see the notes after the results.", "structure": {"cell": {"a": 3.521, "c": 10.579}, "sites": [["V", "2g", 0, 0, 0.3305], ["Ni", "1c", 0.5, 0.5, 0], ["Ni", "2e", 0, 0.5, 0.5], ["Ni", "2h", 0.5, 0.5, 0.3352], ["Ni", "4i", 0, 0.5, 0.1711], ["Ga", "1a", 0, 0, 0]], "relaxed_in": "r²SCAN", "starting_structure": "a calculated one from the Alexandria database"}, "values": {"plasma_frequency_eV": 2.45, "rms_fermi_velocity_1e5_m_per_s": 1.9, "resistivity_times_mean_free_path_1e-16_ohm_m2": 19.1, "lowest_plasma_frequency_eV": 1.89, "highest_plasma_frequency_eV": 2.68, "resistivity_times_mean_free_path_along_best_axis_1e-16_ohm_m2": 15.4, "resistivity_times_mean_free_path_along_worst_axis_1e-16_ohm_m2": 36.5, "spin_polarisation_of_current_percent": 20}, "ground_state": {"method": "r²SCAN", "program": "dft", "energy_above_hull_meV_per_atom": 23, "magnetic_order": "ferromagnetic", "kind_of_order_is_decided_in_this_method": false}, "notes_on_the_results": {"notes": ["The plasma frequency is 2.68 eV in the ab plane and 1.89 along c, with a root mean square of 2.45.", "The resistivity times λ is 15.4 × 10⁻¹⁶ Ω m² in the ab plane and 36.5 along c, with a harmonic mean of 19.1.", "The mean plasma frequency is 1.90 eV for the majority spin and 1.55 eV for the minority spin, which add in squares. In these sums the two spins have 0.64 and 0.06 states per eV and atom, with root-mean-square velocities of 1.54 and 4.09 × 10⁵ m/s. With one relaxation time, the current's spin polarisation is 20%, in favour of the majority spin.", "The remaining notes are on the crystal's structure and ground state.", "The magnetic order is undecided, since the lowest states are too close to rank with confidence. DFT often gives a metal weak moments that the real one lacks, so this one's may not be real."]}, "run_times": {"this_property": ["r²SCAN single point with band energies, 9 runs (12 atoms, 800 k-points, spin-polarised): from 27 s (bands at 327 k-points) to 72 s (bands at 320 k-points) on 16 vCPUs (Intel Xeon), summing to 6.8 min.", "BoltzTraP2, band interpolation and Boltzmann transport, 4 runs (12 atoms): from 7 s (23 bands, 72 irreducible k-points) to 15 s (25 bands, 980 irreducible k-points) on 4 vCPUs (Intel Xeon), summing to 39 s.", "Together these used 1.9 vCPU-hours."]}}